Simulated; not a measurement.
{"formula": "Ba6Ga2O", "space_group": "P2_1/c", "property": "Bader charges", "method": {"name": "r²SCAN, with Bader's analysis of the density", "program": "our DFT code", "known_error": "In our tests on over 100 crystals, our DFT code's and VASP's mean charges of an element differed by 0.01 e in the median, and by about 0.3 e at most, in perchlorates, where our DFT code's match a calculation with all the electrons."}, "notes": ["A Bader charge is not an oxidation state: in a salt it's usually smaller, and in an alloy it also counts how the atoms share the space.", "Our own script averages the atoms' charges, and gives any maximum of the density on a bond between two like atoms of a non-metal or metalloid to those atoms.", "Electrons between the atoms, as in an electride, count as an atom's unless the density has a maximum there.", "The remaining notes are on the crystal's structure and ground state.", "r²SCAN can give a metal moments that are too large, or that the real one lacks, and can choose the wrong order."], "caution": "The crystal's structure or ground state is in some doubt; see the notes after the results.", "structure": {"cell": {"a": 7.72, "b": 8.075, "c": 13.543, "beta": 124.61}, "sites": [["Ba", "4e", 0.1327, 0.0209, 0.2356], ["Ba", "4e", 0.2392, 0.7153, 0.0518], ["Ba", "4e", 0.3389, 0.1908, 0.054], ["Ga", "4e", 0.2729, 0.0652, 0.7483], ["O", "2a", 0, 0, 0]], "relaxed_in": "r²SCAN", "starting_structure": "a calculated one from the Alexandria database"}, "values": {"mean_charges_e": {"Ba": 0.99, "Ga": -2.06, "O": -1.49}, "mean_basin_volumes_Å3": {"Ba": 35.4, "Ga": 54.9, "O": 17.0}, "electrons_outside_the_atoms_per_formula_unit": 0.34}, "ground_state": {"method": "r²SCAN", "program": "our DFT code", "energy_above_hull_meV_per_atom": 17, "magnetic_order": "ferromagnetic", "kind_of_order_is_decided_in_this_method": false}, "notes_on_the_results": {"notes": ["The density has maxima away from the nuclei, whose 0.34 electrons per formula unit belong to no atom.", "The basins leave out 2% of the cell, where the density is under 0.001 electrons per bohr³ or belongs to no atom.", "The remaining notes are on the crystal's structure and ground state.", "The magnetic order is undecided, since no order with opposed spins was tried."]}, "run_times": {"this_property": ["Our DFT code, r²SCAN single point with Bader charges (18 atoms, 140 k-points, spin-polarised): 1.8 min on 16 vCPUs (AMD EPYC)."]}}